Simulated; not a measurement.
{"formula": "K4Br2ClF", "space_group": "Imma", "property": "electric field gradients and quadrupole couplings", "method": {"name": "r²SCAN+rVV10", "program": "dft", "known_error": "In our tests on 74 crystals, 83 quadrupole couplings of various elements lay typically 10% from the measured ones, and within 25% four times in five, though small ones can be far off."}, "notes": ["The gradients are for atoms at rest. Vzz is the tensor's principal value of largest size. A coupling is the size of eQVzz/h, for the isotope's tabulated quadrupole moment Q (Stone, IAEA, INDC(NDS)-0833, 2021). A site's number counts its element's sites in the structure's order.", "The remaining notes are on the crystal's structure and ground state.", "The gap of a halide in r²SCAN+rVV10 is typically 25 to 35% too narrow, by our tests."], "caution": "Some of these results are doubtful; see the notes after them.", "values": {"sites": {"K1": {"Vzz_1e21_V_per_m2": -0.72, "asymmetry": 0.7, "isotope": "39K", "quadrupole_coupling_size_MHz": 1.05, "highest_NQR_line_MHz": 0.569}, "K2": {"Vzz_1e21_V_per_m2": 0.49, "asymmetry": 0.43, "isotope": "39K", "quadrupole_coupling_size_MHz": 0.717, "highest_NQR_line_MHz": 0.369}, "Br1": {"Vzz_1e21_V_per_m2": -3.57, "asymmetry": 0.79, "isotope": "79Br", "quadrupole_coupling_size_MHz": 26.6, "highest_NQR_line_MHz": 14.6}, "Br2": {"Vzz_1e21_V_per_m2": -3.0, "asymmetry": 0.82, "isotope": "79Br", "quadrupole_coupling_size_MHz": 22.4, "highest_NQR_line_MHz": 12.4}, "Cl": {"Vzz_1e21_V_per_m2": 1.61, "asymmetry": 0.6, "Vzz_axis": "at 43° to its shortest bond (to K)", "isotope": "35Cl", "quadrupole_coupling_size_MHz": 3.18, "highest_NQR_line_MHz": 1.68}, "F": {"Vzz_1e21_V_per_m2": 0.76, "asymmetry": 0.28}}}, "structure": {"cell": {"a": 8.723, "b": 8.748, "c": 12.318}, "sites": [["K", "8h", 0, 0.0307, 0.7461], ["K", "8i", 0.2418, 0.25, 0.5214], ["Br", "4a", 0, 0, 0], ["Br", "4c", 0.25, 0.25, 0.25], ["Cl", "4b", 0, 0, 0.5], ["F", "4d", 0.25, 0.25, 0.75]], "relaxed_in": "r²SCAN+rVV10", "starting_structure": "a calculated one from the Alexandria database"}, "ground_state": {"method": "r²SCAN+rVV10", "program": "dft", "energy_above_hull_meV_per_atom": 60, "magnetic_order": "none"}, "notes_on_the_results": {"notes": ["By Löwdin's projections, Cl's p orbital along the axis of Vzz holds 1.93 electrons, and the two across it 1.94 each on average. These counts move charge from anions to cations, so they compare only between sites with like neighbours, and to about 0.03 electron. In our tests an imbalance of under 0.2 electron followed the gradient poorly.", "Where the asymmetry is near 1, Vzz's sign and axis say little."]}, "run_times": {"this_property": ["r²SCAN+rVV10 single point with electric field gradients (16 atoms, 108 k-points): 11 s on 16 vCPUs (Intel Xeon).", "r²SCAN+rVV10 single point (16 atoms, 108 k-points): 23 s on 16 vCPUs (Intel Xeon).", "Together these used 9.1 vCPU-minutes."]}}